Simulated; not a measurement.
{"material": "amorphous SiO₂/largely crystalline HfO₂ with an oxide layer of 75% Ba and 25% Ga", "family": "dipole layers between amorphous silica and largely crystalline hafnia", "design": {"dopant": "Ba", "codopant": "Ga", "share": 25}, "added_cations_1e14_per_cm2": {"Ba": 5.44, "Ga": 1.81}, "method": "Learned potentials made this structure. NEP89 quenched the two films, and PET-MAD relaxed them, and then, with every mass set to 25 u, melted the middle of the stack at 5000 K, held it at 3200 K for 4.5 ps, cooled it to 1400 K in 9 ps and then to 100 K, and relaxed it. r²SCAN at 500 eV (PAW, Γ point, dipole correction) then relaxed it for up to 12 steps, towards 0.12 eV/Å. Atoms tagged 0 stayed where the potentials put them, and those tagged 2 moved as one body. The undoped stacks' and crystalline oxides' values were calculated beforehand in the DFT code, with the same PAW files. A threshold shift is the vacuum step of a blank, which is the same stack with a layer of HfO₂, less this stack's.", "check_against_measurements": "This method missed its check: for six elements, differences between mean shifts were 0.32 V off, where 0.25 was allowed and predicting no change gives 0.44. That supports a large change's direction, and not its size. The other quantities are unchecked. No measured shift was compared for Ba. No measured shift was compared for Ga.", "limits": "There is no silicon channel, gate metal or fixed charge, and the layer was put at the interface by hand. The potentials have no explicit long-range electrostatics. PET-MAD's energies favour large dipoles more than r²SCAN's do, so it probably exaggerates differences between layers. The slab's free faces can set its gap. The melt's height is fixed by an assumed volume for each oxide, which the added thickness mostly repeats.", "note": "This is one small glass. Its step scatters from glass to glass by 0.6 to 1.2 V, depending on the layer, so only the mean of many is a prediction. A state's shares are as the DFT code divides it among the atoms, and another division would give other shares.", "zero_of_the_shifts": "The blank only adds HfO₂ to HfO₂, which should shift nothing, yet its vacuum step lies 0.26 ± 0.05 V from that of the stack with no layer, for an unknown cause. So the zero of these shifts is unsure by about that much, and those from the blank were mostly more negative than the measured ones.", "threshold_shift_of_all_cells_V": {"mean": -0.986, "standard_error": 0.088, "cells": 128, "mean_from_the_stack_with_no_layer": -0.721}, "r2SCAN": {"vacuum_step_hafnia_less_silica_eV": 0.681, "slab_gap_eV": 2.985, "highest_filled_state_shares": {"O": 0.95, "Si": 0.0, "Hf": 0.05, "Ga": 0.0, "Ba": 0.0}, "lowest_empty_state_shares": {"O": 0.68, "Si": 0.28, "Hf": 0.0, "Ga": 0.0, "Ba": 0.03}, "threshold_shift_V": -1.228, "largest_force_left_eV_per_angstrom": 0.068, "dopants": {"Ba": {"effective_coordination_number": 5.47, "oxygen_bond_angstrom": 2.709, "share_of_its_oxygens_on_Si": 0.5, "share_of_its_oxygens_on_Hf": 0.58}, "Ga": {"effective_coordination_number": 3.98, "oxygen_bond_angstrom": 1.847, "share_of_its_oxygens_on_Si": 0.5, "share_of_its_oxygens_on_Hf": 0.5}}, "Si_O_Si_bridges": 43, "oxygens_on_one_Si": 10, "O_O_bonds": 0}, "structure_from_the_learned_potentials": {"cell_angstrom": [10.5, 10.5, 30.0], "elements": "O O Si Si O O O O O Si O O O Si Si Si O O Si O Si O O Si O Si O Si O O O O O O O Si Si O Si O Si Si Si O O O Si Si O Si O O O O Si O O Si O O O O O O Si O O O O O Si O Hf O O O O Hf Hf Hf O O O O O Hf O Hf O Hf O O O O Hf Hf O O Hf O O O Hf Hf Hf O O O O Hf O O Hf O O Hf Hf O O O O O O O O Hf O Hf O O O O Hf O O O Hf Hf O Hf O O Hf O O O Ga Ba O Ba Ba O O O Ba Ga Ba O O O Ba", "tags": "01011100010100111110101100111011011000000010000101000001101110110101001122121222111121212111222212121112122211222112112212211112111212212221121211111111111111111", "positions_angstrom": [[4.548, 9.423, 6.535], [9.57, 3.284, 9.857], [1.286, 8.733, 9.144], [0.414, 2.209, 10.095], [3.896, 9.384, 12.748], [3.54, 0.762, 10.784], [8.358, 1.677, 8.706], [8.595, 7.397, 7.999], [8.01, 4.345, 7.811], [4.489, 6.829, 10.474], [7.079, 8.586, 6.046], [10.449, 1.087, 11.14], [4.397, 6.359, 8.922], [4.321, 5.8, 7.426], [7.431, 2.094, 15.974], [3.428, 0.416, 12.372], [9.435, 7.149, 13.944], [9.084, 5.793, 10.281], [0.101, 4.76, 10.243], [0.946, 1.65, 8.688], [9.661, 6.511, 8.913], [2.76, 8.645, 8.457], [5.947, 1.418, 9.941], [4.525, 4.387, 12.162], [8.089, 6.135, 5.82], [7.242, 4.876, 6.466], [0.59, 8.89, 15.096], [4.389, 1.942, 10.053], [7.402, 1.597, 14.42], [6.336, 0.711, 5.564], [5.371, 8.127, 10.967], [2.96, 7.0, 11.016], [6.229, 2.314, 7.603], [5.814, 7.615, 13.607], [3.059, 5.005, 12.668], [0.662, 1.818, 7.077], [0.393, 9.435, 6.47], [3.767, 2.085, 8.538], [6.037, 2.273, 6.005], [2.039, 2.406, 6.501], [8.977, 3.139, 8.275], [6.831, 1.205, 8.604], [0.707, 10.279, 11.769], [0.237, 0.528, 6.171], [6.647, 10.227, 7.983], [4.456, 2.57, 5.865], [3.451, 2.866, 7.12], [0.21, 8.106, 13.744], [1.895, 8.942, 6.028], [2.081, 6.195, 12.131], [9.952, 2.892, 6.992], [6.951, 3.549, 5.494], [3.434, 4.455, 7.402], [9.718, 8.455, 5.877], [8.378, 7.651, 6.412], [4.314, 3.252, 10.987], [1.249, 3.504, 10.545], [3.227, 8.516, 6.883], [10.292, 9.244, 12.584], [0.707, 5.644, 11.489], [1.835, 0.397, 12.762], [3.613, 6.975, 6.556], [5.535, 4.19, 13.359], [5.215, 5.598, 11.241], [6.135, 9.835, 6.485], [0.065, 5.12, 8.576], [0.512, 7.299, 9.321], [1.581, 7.234, 13.298], [0.296, 9.447, 8.083], [5.799, 5.492, 6.86], [5.421, 8.749, 12.533], [1.388, 9.51, 10.532], [1.516, 0.137, 22.976], [5.351, 8.891, 22.497], [6.79, 8.96, 18.87], [0.148, 0.141, 24.449], [1.277, 7.151, 20.889], [9.353, 1.887, 24.077], [1.515, 7.137, 22.975], [9.353, 8.886, 24.079], [9.27, 7.278, 20.166], [8.449, 7.624, 17.072], [3.841, 8.91, 18.785], [4.22, 1.499, 13.232], [5.396, 7.14, 24.455], [7.732, 7.05, 18.778], [8.208, 0.137, 24.505], [5.274, 5.478, 20.273], [2.628, 1.887, 22.693], [10.294, 5.406, 20.374], [3.626, 4.99, 19.193], [3.545, 2.055, 19.188], [0.148, 7.14, 24.45], [8.208, 3.638, 24.504], [4.1, 8.886, 24.08], [6.764, 7.137, 22.981], [6.14, 5.875, 18.483], [0.1, 5.393, 22.492], [2.537, 0.051, 19.223], [7.876, 1.888, 22.693], [4.072, 7.152, 20.538], [1.264, 8.829, 18.84], [4.427, 1.609, 17.09], [1.515, 3.637, 22.976], [5.228, 8.858, 20.304], [8.207, 7.136, 24.506], [5.396, 0.139, 24.454], [7.877, 5.388, 22.692], [0.454, 3.678, 17.364], [5.133, 1.76, 20.429], [7.878, 8.887, 22.693], [5.396, 3.639, 24.456], [4.1, 5.387, 24.081], [9.283, 10.416, 20.025], [1.364, 3.554, 20.687], [4.101, 1.886, 24.082], [7.642, 0.347, 18.875], [8.772, 2.109, 18.886], [0.101, 8.892, 22.493], [5.35, 5.392, 22.498], [6.576, 7.119, 20.804], [0.148, 3.639, 24.448], [2.955, 3.638, 24.504], [2.786, 0.368, 17.17], [8.941, 5.293, 18.63], [10.281, 1.946, 20.38], [6.002, 3.605, 20.741], [6.765, 0.136, 22.982], [6.586, 0.259, 20.806], [4.002, 0.031, 20.694], [5.845, 1.26, 18.578], [2.956, 0.137, 24.504], [2.644, 7.07, 19.059], [0.1, 1.892, 22.491], [2.629, 8.888, 22.689], [1.24, 0.102, 20.888], [9.352, 5.387, 24.078], [6.764, 3.638, 22.981], [5.349, 1.893, 22.497], [2.104, 3.621, 18.675], [1.058, 1.638, 18.828], [2.955, 7.137, 24.503], [0.034, 8.845, 20.424], [2.628, 5.388, 22.691], [9.368, 3.698, 20.741], [6.38, 10.031, 12.82], [9.15, 3.629, 17.908], [0.127, 6.324, 16.544], [5.084, 0.289, 15.617], [3.23, 8.854, 15.621], [0.514, 1.344, 16.303], [7.903, 0.715, 16.817], [3.207, 3.198, 16.874], [6.0, 2.768, 16.366], [4.803, 5.122, 16.264], [5.769, 0.904, 13.985], [7.534, 5.777, 12.66], [1.153, 5.574, 18.895], [2.83, 6.812, 17.082], [8.574, 3.233, 16.186], [7.804, 9.087, 15.133]]}, "structure_after_r2SCAN": {"cell_angstrom": [10.5, 10.5, 30.0], "elements": "O O Si Si O O O O O Si O O O Si Si Si O O Si O Si O O Si O Si O Si O O O O O O O Si Si O Si O Si Si Si O O O Si Si O Si O O O O Si O O Si O O O O O O Si O O O O O Si O Hf O O O O Hf Hf Hf O O O O O Hf O Hf O Hf O O O O Hf Hf O O Hf O O O Hf Hf Hf O O O O Hf O O Hf O O Hf Hf O O O O O O O O Hf O Hf O O O O Hf O O O Hf Hf O Hf O O Hf O O O Ga Ba O Ba Ba O O O Ba Ga Ba O O O Ba", "tags": "01011100010100111110101100111011011000000010000101000001101110110101001122121222111121212111222212121112122211222112112212211112111212212221121211111111111111111", "positions_angstrom": [[4.548, 9.423, 6.535], [9.6, 3.281, 9.849], [1.286, 8.733, 9.144], [0.459, 2.21, 10.105], [3.989, 9.27, 12.625], [3.56, 0.691, 10.736], [8.358, 1.677, 8.706], [8.595, 7.397, 7.999], [8.01, 4.345, 7.811], [4.508, 6.745, 10.47], [7.079, 8.586, 6.046], [10.558, 1.113, 11.189], [4.397, 6.359, 8.922], [4.321, 5.8, 7.426], [7.757, 1.781, 15.675], [3.546, 0.316, 12.332], [9.5, 7.048, 13.756], [9.096, 5.776, 10.252], [0.133, 4.754, 10.191], [0.946, 1.65, 8.688], [9.665, 6.513, 8.908], [2.76, 8.645, 8.457], [5.956, 1.425, 9.937], [4.532, 4.313, 12.149], [8.089, 6.135, 5.82], [7.242, 4.876, 6.466], [0.686, 8.731, 15.074], [4.386, 1.9, 10.047], [7.674, 1.384, 14.095], [6.336, 0.711, 5.564], [5.427, 8.025, 10.843], [2.978, 6.915, 10.993], [6.229, 2.314, 7.603], [5.829, 7.472, 13.472], [3.066, 4.922, 12.658], [0.662, 1.818, 7.077], [0.393, 9.435, 6.47], [3.767, 2.085, 8.538], [6.037, 2.273, 6.005], [2.039, 2.406, 6.501], [8.977, 3.139, 8.275], [6.831, 1.205, 8.604], [0.792, 10.271, 11.798], [0.237, 0.528, 6.171], [6.647, 10.227, 7.983], [4.456, 2.57, 5.865], [3.451, 2.866, 7.12], [0.26, 8.031, 13.704], [1.895, 8.942, 6.028], [2.104, 6.118, 12.109], [9.952, 2.892, 6.992], [6.951, 3.549, 5.494], [3.434, 4.455, 7.402], [9.718, 8.455, 5.877], [8.378, 7.651, 6.412], [4.267, 3.202, 10.972], [1.306, 3.522, 10.454], [3.227, 8.516, 6.883], [10.376, 9.242, 12.601], [0.713, 5.597, 11.466], [1.962, 0.343, 12.77], [3.613, 6.975, 6.556], [5.562, 4.1, 13.319], [5.223, 5.505, 11.216], [6.135, 9.835, 6.485], [0.071, 5.135, 8.528], [0.512, 7.299, 9.321], [1.64, 7.156, 13.267], [0.296, 9.447, 8.083], [5.799, 5.492, 6.86], [5.508, 8.625, 12.398], [1.406, 9.507, 10.521], [1.902, -0.307, 22.641], [5.737, 8.447, 22.162], [7.152, 8.535, 18.49], [0.533, -0.304, 24.114], [1.658, 6.72, 20.549], [9.739, 1.442, 23.742], [1.901, 6.693, 22.64], [9.739, 8.441, 23.744], [9.642, 6.852, 19.837], [8.721, 7.1, 16.737], [4.208, 8.457, 18.438], [4.435, 1.358, 13.14], [5.782, 6.696, 24.12], [8.074, 6.584, 18.488], [8.594, -0.308, 24.17], [5.618, 5.035, 19.959], [3.014, 1.443, 22.358], [10.654, 4.966, 20.059], [3.968, 4.578, 18.874], [3.91, 1.648, 18.878], [0.534, 6.696, 24.115], [8.593, 3.193, 24.169], [4.486, 8.441, 23.745], [7.15, 6.693, 22.646], [6.484, 5.418, 18.178], [0.486, 4.948, 22.157], [2.899, -0.388, 18.911], [8.262, 1.443, 22.358], [4.435, 6.728, 20.227], [1.627, 8.408, 18.514], [4.756, 1.231, 16.817], [1.901, 3.193, 22.641], [5.594, 8.417, 19.962], [8.593, 6.692, 24.171], [5.782, -0.305, 24.119], [8.262, 4.944, 22.357], [0.78, 3.24, 17.081], [5.494, 1.33, 20.107], [8.264, 8.442, 22.358], [5.782, 3.195, 24.12], [4.486, 4.942, 23.746], [9.646, 9.97, 19.704], [1.725, 3.125, 20.366], [4.486, 1.442, 23.747], [7.994, -0.073, 18.576], [9.158, 1.642, 18.552], [0.487, 8.447, 22.158], [5.736, 4.948, 22.163], [6.943, 6.684, 20.459], [0.533, 3.194, 24.113], [3.341, 3.194, 24.169], [3.14, -0.033, 16.874], [9.291, 4.867, 18.332], [10.655, 1.493, 20.062], [6.357, 3.168, 20.404], [7.151, -0.308, 22.647], [6.969, -0.166, 20.459], [4.379, -0.414, 20.353], [6.207, 0.846, 18.258], [3.342, -0.308, 24.169], [2.986, 6.635, 18.769], [0.486, 1.448, 22.156], [3.015, 8.443, 22.354], [1.61, -0.339, 20.558], [9.738, 4.943, 23.743], [7.15, 3.193, 22.646], [5.735, 1.448, 22.162], [2.438, 3.194, 18.354], [1.434, 1.201, 18.516], [3.34, 6.692, 24.168], [0.394, 8.411, 20.102], [3.014, 4.943, 22.356], [9.736, 3.248, 20.38], [6.535, 9.848, 12.542], [9.495, 3.2, 17.636], [0.426, 5.881, 16.263], [5.427, -0.105, 15.34], [3.485, 8.455, 15.423], [0.786, 0.871, 16.021], [8.229, 0.386, 16.477], [3.526, 2.794, 16.574], [6.307, 2.399, 16.084], [5.065, 4.75, 16.035], [6.029, 0.681, 13.765], [7.608, 5.648, 12.619], [1.494, 5.149, 18.569], [3.112, 6.381, 16.766], [8.887, 2.92, 15.902], [7.78, 8.72, 15.128]]}, "run_times": ["melt and quench of 2 cells with the learned potential PET-MAD, 64 runs (161 atoms): 2,061 to 5,702 s each on 4 vCPUs (AMD EPYC, Intel Xeon).", "r²SCAN relaxation, 128 runs (161 atoms): 118 to 1,322 s each on 16 vCPUs (AMD EPYC, Intel Xeon).", "HSE06 single point, 4 runs (161 atoms): 533 to 965 s each on 16 vCPUs (AMD EPYC, Intel Xeon)."]}